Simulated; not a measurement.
{"formula": "BaCa2Al", "space_group": "P4/mmm", "property": "relaxed structure and formation energy", "method": {"name": "r²SCAN", "program": "dft", "known_error": "On alloys and other crystals with few anions or none in our tests, it missed measured formation enthalpies by 0.05 eV per atom and volumes by 1.5% on average. Its competing phases and elements may have used any of our builds. Put on one zero, their energies agreed within 0.13 meV per atom in nine of ten, but about one magnetic run in fifty ended in another state."}, "notes": ["A learned potential took the relaxation's first steps, and DFT finished it. No distortion of lower symmetry was looked for, except any that an order of spins or orbitals brings, so the crystal may be unstable against one.", "The hull is built from a list of measured and predicted phases of these elements, in the same method. Most of those were relaxed by a learned potential and then loosely by DFT, which in a few left the potential's cell as it was.", "The states at the Fermi level are averaged over about 0.1 eV.", "The formation energy is relative to bcc Ba, fcc Ca and fcc Al.", "Our list of phases has no other structure of this formula, so none was compared."], "caution": "Some of these results are doubtful; see the notes after them.", "values": {"formation_energy_eV_per_atom": -0.075, "energy_above_hull_meV_per_atom": 85, "cohesive_energy_eV_per_atom": 2.52, "band_gap_eV": 0.0, "states_at_fermi_level_per_eV_per_atom": 0.67, "unenhanced_sommerfeld_coefficient_mJ_per_K2_per_mol_of_atoms": 1.59, "density_g_per_cm3": 2.63, "volume_Å3_per_atom": 38.56, "magnetic_order": "antiferromagnetic", "kind_of_order_is_decided_in_this_method": true, "net_moment_μB_per_formula_unit": 0.0, "dimensions_of_bonding": 3, "is_polar": false, "nearest_neighbours_Å": {"Ca–Al": 3.26, "Ba–Ba": 3.83}, "neighbours": {"Ba": "4 Ba at 3.83 Å and 8 Ca at 4.38 Å [distorted cuboctahedron]", "Ca": "4 Al at 3.26 Å, 5 Ca (1 at 3.61 and 4 at 3.83 Å) and 4 Ba at 4.38 Å", "Al": "8 Ca at 3.26 Å [cube]"}, "shortest_distances_of_other_pairs_Å": {"Al–Al": 3.83}, "energy_above_that_mixture_meV_per_atom": 85}, "structure": {"cell": {"a": 3.835, "c": 10.488}, "sites": [["Ba", "1a", 0, 0, 0], ["Ca", "2h", 0.5, 0.5, 0.3278], ["Al", "1b", 0, 0, 0.5]], "relaxed_in": "r²SCAN", "before_relaxation": {"source": "a calculated one from the Alexandria database", "space_group": "P4/mmm", "cell": {"a": 3.824, "c": 10.369}, "sites": [["Ba", "1a", 0, 0, 0], ["Ca", "2h", 0.5, 0.5, 0.3233], ["Al", "1b", 0, 0, 0.5]]}}, "notes_on_the_results": {"notes": ["DFT often gives a metal weak moments that the real one lacks, so this one's may not be real."]}, "run_times": {"relaxation_and_ground_state": ["The learned potential PET-MAD, first guess at the structure, which DFT may not use (4 atoms): 14 s on 4 vCPUs (AMD EPYC).", "r²SCAN single point, 10 runs: from 10 s (4 atoms, 196 k-points, light settings) to 31 s (8 atoms, 128 k-points, spin-polarised, light settings) on 4 vCPUs (Intel Xeon), summing to 3.5 min.", "r²SCAN relaxation (4 atoms, 256 k-points, spin-polarised, 7 steps): 68 s on 4 vCPUs (Intel Xeon).", "r²SCAN relaxation, 3 runs (spin-polarised): from 17 s (8 atoms, 128 k-points, 6 steps) to 39 s (8 atoms, 676 k-points, 4 steps) on 16 vCPUs (Intel Xeon), summing to 93 s.", "r²SCAN single point with band energies (8 atoms, 676 k-points, bands at 96 k-points, spin-polarised): 39 s on 16 vCPUs (AMD EPYC).", "Together these used 55 vCPU-minutes."]}}